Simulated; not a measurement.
{"formula": "Pb3(SeO3)2I2", "space_group": "C2/c", "property": "refractive index and optical absorption", "method": {"name": "r²SCAN by independent particles, moved to HSE06's gap, without excitons, local fields, phonons or spin–orbit coupling", "program": "dft", "known_error": "In our tests on 54 crystals with direct gaps over 1.2 eV, it missed the refractive index measured below the gap by 3% on average, while Abbe numbers were about a quarter too high, and absorption near the edge was often only half the measured."}, "notes": ["Local fields, which are strong in a molecule or a molecular ion, would lower the index most along its bonds, and can halve the birefringence. If p, d or f levels of Pb and I form a band edge, spin–orbit coupling mixes them, which can brighten a weak or forbidden transition, though not one that parity forbids, and can shrink the spread between polarisations.", "The onsets share the error of HSE06's gap. In our tests on ten halides of Tl or Pb, HSE06 without spin–orbit coupling missed the measured gap by 0.3 eV on average, either way.", "In our tests on five halides of Tl or Pb, HSE06's gap with the coupling was 0.4 to 1.0 eV narrower than the measured one.", "Coordinates of k are in the reciprocal axes of the conventional cell.", "The remaining notes are on the crystal's structure and ground state.", "The gap in r²SCAN is typically 20 to 30% too narrow, by our tests.", "With spin–orbit coupling a gap in r²SCAN is usually too narrow, so it needn't be nearer the real one than the gap without."], "caution": "Some of these results are doubtful; see the notes after them.", "structure": {"cell": {"a": 13.522, "b": 5.794, "c": 14.618, "beta": 93.76}, "sites": [["Pb", "4e", 0, 0.0772, 0.25], ["Pb", "8f", 0.2056, 0.4758, 0.8455], ["Se", "8f", 0.1018, 0.491, 0.6313], ["I", "8f", 0.1403, 0.0109, 0.946], ["O", "8f", 0.0171, 0.4515, 0.3501], ["O", "8f", 0.1368, 0.2683, 0.7043], ["O", "8f", 0.1555, 0.2853, 0.1978]], "relaxed_in": "r²SCAN", "starting_structure": "a calculated one from the Materials Project"}, "values": {"refractive_index_at_long_wavelengths": 2.22, "electronic_permittivity": 4.94, "refractive_index_at_589_nm": 2.33, "refractive_index_at_589_nm_by_polarisation": {"at 38° from a": 2.19, "along b": 2.35, "at 41° from c": 2.44}, "birefringence_at_long_wavelengths": 0.198, "birefringence_at_589_nm": 0.248, "abbe_number": 16, "onset_of_direct_absorption_at_1_per_μm_eV": 3.79, "onset_above_band_gap_eV": 0.12, "onset_of_direct_absorption_at_10_per_μm_eV": 4.02, "direct_absorption_at_589_nm_per_μm": 0, "efficiency_of_an_ideal_solar_cell_0.5_μm_thick_by_direct_absorption_percent": 0.4}, "ground_state": {"method": "r²SCAN", "program": "dft", "energy_above_hull_meV_per_atom": 0, "magnetic_order": "none"}, "notes_on_the_results": {"notes": ["Every transition is moved up by 0.49 eV, which makes the least direct gap 3.67 eV, as in HSE06. That is also its band gap.", "The transition across r²SCAN's least direct gap, at the zone-boundary point k = (1, 0, 0), is weak: its Kane energy 2|p|²/m is 0.91 eV, as a mean over polarisations. The first transition at that point whose mean Kane energy is 1 eV or more lies 0.54 eV higher.", "Some polarisation reaches 1 per μm at 3.72 eV, and at 3.89 eV all of them do, a spread of 0.16 eV. The first polarisation lies nearly perpendicular to the ab plane and the last at 35° from a, 65° apart.", "Up to 11 eV, the mean ε₂, smoothed by 0.1 eV, has peaks of 7.4 at 5.7 eV and 3.6 at 9.3 eV.", "Spin–orbit coupling, which is left out, narrows the least direct gap by 0.47 eV, and may move the onsets by as much. A solar cell's efficiency could be far from this one.", "The remaining notes are on the crystal's structure and ground state.", "The ground state's band edges weren't searched for again with spin–orbit coupling, so its gap with that may be too wide."]}, "run_times": {"this_property": ["HSE06 single point with band energies (26 atoms, 12 k-points, bands at 6 k-points): 44 s on 16 vCPUs (AMD EPYC).", "r²SCAN single point with independent-particle optics (26 atoms, 30 k-points, 251 bands, k·p interpolation between the k-points): 2.6 min on 4 vCPUs (AMD EPYC).", "r²SCAN single point with independent-particle optics (26 atoms, 30 k-points, 1 k-point for the optics, 49 empty bands): 50 s on 4 vCPUs (AMD EPYC).", "Together these used 25 vCPU-minutes."]}}